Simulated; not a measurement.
{"material": "amorphous SiO₂/largely crystalline HfO₂ with an oxide layer of 75% Y and 25% Mg", "family": "dipole layers between amorphous silica and largely crystalline hafnia", "design": {"dopant": "Mg", "codopant": "Y", "share": 75}, "added_cations_1e14_per_cm2": {"Mg": 1.81, "Y": 5.44}, "method": "Learned potentials made this structure. NEP89 quenched the two films, and PET-MAD relaxed them, and then, with every mass set to 25 u, melted the middle of the stack at 5000 K, held it at 3200 K for 4.5 ps, cooled it to 1400 K in 9 ps and then to 100 K, and relaxed it. r²SCAN at 500 eV (PAW, Γ point, dipole correction) then relaxed it for up to 12 steps, towards 0.12 eV/Å. Atoms tagged 0 stayed where the potentials put them, and those tagged 2 moved as one body. The undoped stacks' and crystalline oxides' values were calculated beforehand in the DFT code, with the same PAW files. A threshold shift is the vacuum step of a blank, which is the same stack with a layer of HfO₂, less this stack's.", "check_against_measurements": "This method missed its check: for six elements, differences between mean shifts were 0.32 V off, where 0.25 was allowed and predicting no change gives 0.44. That supports a large change's direction, and not its size. The other quantities are unchecked. Measured with Y alone, in other stacks: −0.14 V for 0.1 nm of its oxide, and −0.22 V for 0.7 nm (Zheng et al., IEEE Transactions on Electron Devices, 2022).", "limits": "There is no silicon channel, gate metal or fixed charge, and the layer was put at the interface by hand. The potentials have no explicit long-range electrostatics. PET-MAD's energies favour large dipoles more than r²SCAN's do, so it probably exaggerates differences between layers. The slab's free faces can set its gap. The melt's height is fixed by an assumed volume for each oxide, which the added thickness mostly repeats.", "note": "This is one small glass. Its step scatters from glass to glass by 0.6 to 1.2 V, depending on the layer, so only the mean of many is a prediction. A state's shares are as the DFT code divides it among the atoms, and another division would give other shares.", "zero_of_the_shifts": "The blank only adds HfO₂ to HfO₂, which should shift nothing, yet its vacuum step lies 0.26 ± 0.05 V from that of the stack with no layer, for an unknown cause. So the zero of these shifts is unsure by about that much, and those from the blank were mostly more negative than the measured ones.", "threshold_shift_of_all_cells_V": {"mean": -0.417, "standard_error": 0.074, "cells": 127, "mean_from_the_stack_with_no_layer": -0.151}, "r2SCAN": {"vacuum_step_hafnia_less_silica_eV": 0.012, "slab_gap_eV": 3.268, "highest_filled_state_shares": {"O": 0.95, "Si": 0.0, "Hf": 0.01, "Y": 0.03, "Mg": 0.01}, "lowest_empty_state_shares": {"O": 0.61, "Si": 0.36, "Hf": 0.0, "Y": 0.01, "Mg": 0.02}, "threshold_shift_V": -1.652, "largest_force_left_eV_per_angstrom": 0.054, "dopants": {"Mg": {"effective_coordination_number": 3.95, "oxygen_bond_angstrom": 2.02, "share_of_its_oxygens_on_Si": 0.5, "share_of_its_oxygens_on_Hf": 0.5}, "Y": {"effective_coordination_number": 5.59, "oxygen_bond_angstrom": 2.269, "share_of_its_oxygens_on_Si": 0.26, "share_of_its_oxygens_on_Hf": 0.65}}, "Si_O_Si_bridges": 43, "oxygens_on_one_Si": 9, "O_O_bonds": 0}, "HSE06_on_that_structure": {"vacuum_step_hafnia_less_silica_eV": -0.06, "slab_gap_eV": 4.27}, "structure_from_the_learned_potentials": {"cell_angstrom": [10.5, 10.5, 29.0], "elements": "O O Si O Si O Si O O O O Si O Si O O Si O O O O O O Si O O O O Si O O O Si Si Si O O Si O O Si O Si O O Si Si O O Si O Si Si O Si Si O O O O O O O O O O O Si O O Si Si O O Hf Hf O O O Hf Hf O O O O Hf Hf O Hf O Hf Hf O O O O O O O Hf Hf O O O O O O O O O Hf Hf O O O Hf Hf O O Hf O Hf O O O O Hf O Hf Hf O Hf Hf O O O O O Hf O Hf O O O O Y O O Mg Y O O O Mg O Y Y O Y O Y O O", "tags": "0000110011101101010100000011000010000101101100111010111101000110010010101112212211121221222121112122111121111221121212222122211122211222121212211111111111111111111", "positions_angstrom": [[2.664, 7.051, 7.519], [5.564, 3.476, 7.991], [6.219, 0.589, 7.021], [2.446, 10.055, 8.931], [0.963, 3.924, 14.545], [8.229, 9.148, 11.244], [6.163, 3.412, 6.49], [1.375, 8.033, 5.486], [6.599, 10.004, 13.204], [6.817, 6.491, 10.075], [9.23, 10.271, 15.587], [8.824, 4.387, 7.308], [5.11, 5.534, 11.855], [2.243, 6.728, 15.325], [7.292, 1.156, 8.133], [0.701, 5.512, 11.196], [5.41, 6.345, 5.997], [4.173, 7.025, 9.885], [6.736, 7.254, 5.687], [0.041, 9.897, 10.175], [0.376, 8.959, 7.738], [8.032, 5.595, 7.988], [9.531, 3.603, 8.548], [0.558, 3.048, 8.57], [3.46, 4.846, 8.569], [6.916, 9.828, 6.286], [4.98, 3.047, 12.982], [6.286, 0.067, 10.478], [0.179, 8.973, 6.139], [4.008, 6.889, 5.303], [3.392, 2.081, 8.591], [5.607, 4.732, 5.673], [1.297, 4.045, 11.502], [7.649, 8.38, 6.478], [3.836, 6.4, 8.446], [9.908, 4.815, 6.168], [5.872, 1.86, 6.024], [9.814, 9.42, 11.567], [5.21, 6.528, 7.595], [1.388, 7.73, 9.848], [4.471, 4.007, 11.839], [7.77, 8.082, 8.088], [5.444, 6.779, 10.883], [9.418, 6.852, 9.806], [9.162, 8.438, 5.84], [3.307, 0.58, 7.968], [8.003, 6.792, 9.043], [8.432, 1.672, 10.658], [7.937, 2.029, 13.949], [0.934, 4.253, 6.062], [0.906, 7.065, 16.227], [4.21, 3.451, 8.854], [7.374, 1.002, 9.755], [1.896, 5.291, 14.597], [1.098, 9.181, 9.155], [6.696, 9.459, 11.709], [0.987, 2.714, 5.44], [2.848, 4.169, 11.828], [1.383, 4.032, 7.591], [1.86, 5.415, 5.429], [4.829, 0.07, 7.717], [1.019, 3.112, 10.157], [4.789, 3.369, 10.362], [2.594, 0.757, 6.513], [7.766, 3.491, 6.509], [0.574, 3.506, 12.906], [0.278, 0.039, 5.633], [2.464, 6.873, 5.899], [5.708, 8.188, 11.626], [0.528, 1.597, 7.822], [0.248, 6.957, 10.717], [1.073, 1.298, 6.292], [4.592, 5.047, 17.844], [10.097, 3.997, 15.414], [8.45, 5.522, 19.626], [2.423, 8.803, 23.277], [0.952, 8.806, 21.883], [7.17, 1.837, 18.082], [8.923, 8.814, 21.676], [2.425, 1.801, 23.276], [8.492, 8.808, 19.55], [7.488, 0.039, 19.674], [10.065, 7.029, 20.039], [1.277, 0.054, 23.697], [10.041, 0.091, 20.043], [2.424, 5.299, 23.274], [10.341, 3.552, 22.161], [1.91, 1.8, 18.001], [7.678, 5.305, 23.261], [3.722, 7.052, 23.647], [5.087, 7.054, 22.171], [3.428, 1.845, 19.531], [3.721, 0.052, 23.652], [7.53, 3.696, 19.619], [2.303, 0.142, 19.795], [4.492, 9.056, 17.681], [8.924, 1.804, 21.679], [9.644, 5.488, 17.911], [0.956, 5.302, 21.878], [5.085, 0.053, 22.173], [3.534, 5.121, 19.567], [4.853, 0.099, 19.906], [4.473, 1.761, 17.679], [7.014, 5.665, 18.012], [3.669, 8.807, 21.691], [3.603, 6.982, 16.214], [7.476, 7.181, 20.024], [4.865, 3.477, 19.955], [1.902, 2.748, 15.172], [6.199, 8.805, 21.877], [5.088, 3.553, 22.17], [0.785, 10.472, 18.4], [9.859, 1.7, 17.958], [6.201, 1.802, 21.884], [4.035, 0.329, 15.053], [10.342, 7.054, 22.159], [2.884, 1.398, 16.217], [8.974, 7.057, 23.629], [6.531, 0.052, 23.695], [7.676, 8.805, 23.262], [8.927, 5.306, 21.676], [5.411, 6.985, 17.421], [1.277, 3.554, 23.697], [8.972, 0.056, 23.639], [3.673, 1.8, 21.69], [7.049, 8.75, 17.809], [6.092, 0.074, 18.069], [8.999, 7.499, 14.964], [7.679, 1.802, 23.267], [10.339, 0.056, 22.164], [3.721, 3.549, 23.646], [3.568, 8.972, 19.559], [8.62, 1.844, 19.582], [6.201, 5.305, 21.876], [6.532, 3.557, 23.692], [1.28, 7.051, 23.692], [2.326, 3.495, 19.82], [8.972, 3.555, 23.632], [0.542, 7.096, 18.214], [3.673, 5.3, 21.69], [6.205, 3.709, 18.046], [0.955, 1.805, 21.882], [6.533, 7.056, 23.69], [10.0, 3.514, 20.049], [1.746, 10.223, 16.428], [5.865, 1.408, 14.089], [6.41, 6.992, 15.779], [10.058, 10.421, 12.777], [3.39, 9.051, 15.795], [0.693, 3.671, 18.316], [9.894, 8.864, 18.041], [4.41, 7.073, 19.782], [1.862, 8.535, 18.664], [9.157, 1.685, 12.555], [6.569, 0.43, 16.067], [7.459, 8.97, 15.406], [8.327, 5.603, 16.022], [7.139, 3.705, 16.264], [8.495, 1.802, 16.039], [2.263, 8.056, 14.38], [0.148, 8.893, 14.799], [10.42, 7.942, 11.984], [1.874, 5.639, 18.56]]}, "structure_after_r2SCAN": {"cell_angstrom": [10.5, 10.5, 29.0], "elements": "O O Si O Si O Si O O O O Si O Si O O Si O O O O O O Si O O O O Si O O O Si Si Si O O Si O O Si O Si O O Si Si O O Si O Si Si O Si Si O O O O O O O O O O O Si O O Si Si O O Hf Hf O O O Hf Hf O O O O Hf Hf O Hf O Hf Hf O O O O O O O Hf Hf O O O O O O O O O Hf Hf O O O Hf Hf O O Hf O Hf O O O O Hf O Hf Hf O Hf Hf O O O O O Hf O Hf O O O O Y O O Mg Y O O O Mg O Y Y O Y O Y O O", "tags": "0000110011101101010100000011000010000101101100111010111101000110010010101112212211121221222121112122111121111221121212222122211122211222121212211111111111111111111", "positions_angstrom": [[2.664, 7.051, 7.519], [5.564, 3.476, 7.991], [6.219, 0.589, 7.021], [2.446, 10.055, 8.931], [0.855, 4.207, 14.33], [8.175, 9.32, 11.067], [6.163, 3.412, 6.49], [1.375, 8.033, 5.486], [6.588, 10.132, 13.099], [6.774, 6.515, 10.055], [9.129, 10.707, 15.289], [8.824, 4.387, 7.308], [5.057, 5.678, 11.837], [2.094, 7.068, 14.922], [7.292, 1.156, 8.133], [0.56, 5.573, 11.109], [5.41, 6.345, 5.997], [4.14, 7.098, 9.846], [6.736, 7.254, 5.687], [0.027, 9.991, 10.084], [0.376, 8.959, 7.738], [8.032, 5.595, 7.988], [9.531, 3.603, 8.548], [0.558, 3.048, 8.57], [3.46, 4.846, 8.569], [6.916, 9.828, 6.286], [4.761, 3.301, 13.028], [6.22, 0.267, 10.475], [0.179, 8.973, 6.139], [4.008, 6.889, 5.303], [3.392, 2.081, 8.591], [5.607, 4.732, 5.673], [1.226, 4.146, 11.404], [7.649, 8.38, 6.478], [3.836, 6.4, 8.446], [9.908, 4.815, 6.168], [5.872, 1.86, 6.024], [9.756, 9.555, 11.451], [5.21, 6.528, 7.595], [1.361, 7.775, 9.855], [4.368, 4.184, 11.803], [7.77, 8.082, 8.088], [5.411, 6.886, 10.845], [9.373, 6.93, 9.771], [9.162, 8.438, 5.84], [3.307, 0.58, 7.968], [7.97, 6.797, 9.035], [8.487, 1.783, 10.56], [7.818, 2.326, 13.613], [0.934, 4.253, 6.062], [0.795, 7.423, 15.851], [4.21, 3.451, 8.854], [7.392, 1.086, 9.742], [1.691, 5.622, 14.222], [1.091, 9.211, 9.146], [6.66, 9.593, 11.617], [0.987, 2.714, 5.44], [2.762, 4.389, 11.681], [1.383, 4.032, 7.591], [1.86, 5.415, 5.429], [4.829, 0.07, 7.717], [1.02, 3.123, 10.13], [4.756, 3.445, 10.378], [2.594, 0.757, 6.513], [7.766, 3.491, 6.509], [0.45, 3.602, 12.757], [0.278, 0.039, 5.633], [2.464, 6.873, 5.899], [5.684, 8.324, 11.509], [0.528, 1.597, 7.822], [0.178, 7.05, 10.7], [1.073, 1.298, 6.292], [4.384, 5.419, 17.446], [10.021, 4.241, 15.237], [8.242, 5.908, 19.228], [2.196, 9.203, 22.861], [0.725, 9.206, 21.467], [6.96, 2.234, 17.734], [8.696, 9.214, 21.26], [2.198, 2.201, 22.86], [8.289, 9.18, 19.153], [7.29, 0.423, 19.301], [9.839, 7.433, 19.624], [1.05, 0.454, 23.281], [9.833, 0.463, 19.629], [2.197, 5.699, 22.858], [10.114, 3.952, 21.745], [1.712, 2.147, 17.582], [7.45, 5.705, 22.845], [3.495, 7.452, 23.231], [4.86, 7.454, 21.755], [3.2, 2.231, 19.136], [3.494, 0.452, 23.236], [7.308, 4.093, 19.251], [2.089, 0.524, 19.392], [4.287, 9.434, 17.285], [8.697, 2.204, 21.263], [9.429, 5.881, 17.504], [0.728, 5.702, 21.462], [4.858, 0.453, 21.758], [3.309, 5.504, 19.155], [4.633, 0.49, 19.514], [4.298, 2.098, 17.3], [6.804, 6.041, 17.626], [3.442, 9.207, 21.275], [3.46, 7.308, 15.798], [7.259, 7.562, 19.637], [4.641, 3.858, 19.539], [1.903, 3.124, 14.894], [5.972, 9.204, 21.462], [4.861, 3.952, 21.754], [0.574, 10.848, 18.001], [9.667, 2.083, 17.592], [5.974, 2.202, 21.468], [3.899, 0.615, 14.666], [10.115, 7.454, 21.744], [2.784, 1.687, 15.874], [8.747, 7.457, 23.213], [6.304, 0.451, 23.28], [7.449, 9.205, 22.846], [8.7, 5.705, 21.26], [5.21, 7.354, 17.058], [1.05, 3.954, 23.282], [8.745, 0.456, 23.223], [3.446, 2.2, 21.274], [6.829, 9.121, 17.482], [5.896, 0.464, 17.743], [8.879, 7.859, 14.698], [7.452, 2.202, 22.851], [10.112, 0.456, 21.748], [3.494, 3.949, 23.23], [3.348, 9.353, 19.15], [8.418, 2.246, 19.196], [5.974, 5.705, 21.46], [6.305, 3.957, 23.276], [1.052, 7.451, 23.276], [2.101, 3.877, 19.379], [8.745, 3.955, 23.216], [0.324, 7.468, 17.812], [3.446, 5.699, 21.274], [5.998, 4.093, 17.679], [0.728, 2.204, 21.466], [6.306, 7.455, 23.274], [9.784, 3.925, 19.619], [1.604, 10.529, 16.044], [5.774, 1.6, 13.804], [6.246, 7.377, 15.432], [10.011, 10.599, 12.613], [3.269, 9.363, 15.367], [0.479, 4.045, 17.86], [9.676, 9.232, 17.599], [4.192, 7.455, 19.347], [1.632, 8.902, 18.311], [9.215, 1.914, 12.433], [6.436, 0.798, 15.754], [7.386, 9.327, 15.212], [8.086, 5.977, 15.661], [6.95, 4.072, 15.897], [8.326, 2.204, 15.726], [2.122, 8.381, 13.964], [0.042, 9.275, 14.586], [10.307, 8.073, 11.912], [1.659, 6.027, 18.16]]}, "run_times": ["melt and quench of 2 cells with the learned potential PET-MAD, 64 runs (163 atoms): 2,088 to 6,359 s each on 4 vCPUs (AMD EPYC, Intel Xeon).", "r²SCAN relaxation, 127 runs (163 atoms): 118 to 863 s each on 16 vCPUs (AMD EPYC, Intel Xeon).", "HSE06 single point, 4 runs (163 atoms): 732 to 803 s each on 16 vCPUs (AMD EPYC, Intel Xeon)."]}